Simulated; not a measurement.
{"defect": "interstitial O", "place": "3.6 Å inside the electrode from interface 1", "stack": "amorphous SiO₂ between W(110) electrodes with 1.8 more O per nm²", "series": ["Interstitial O, in a stack of amorphous SiO₂ between W(110) electrodes with 1.8 more O per nm², by its depth", "Interstitial O inside the electrode, for amorphous SiO₂ between electrodes, by the electrode"], "model": "The clean cell has 210 atoms and an area of 114 Å², with sides of 10.4 and 11.0 Å. It repeats the electrode and the oxide with no vacuum, so it's a shorted capacitor with two interfaces, whose outer planes of metal are 19.6 Å apart. The electrode is 5 atomic planes of bcc W(110). It has r²SCAN's lattice. The oxide has 2 O atoms beyond its formula for each interface. The learned potential PET-MAD melted the oxide and cooled it over 19 ps to its bulk's density, with springs that kept the electrode whole, the silica fully bonded and the layers from mixing. r²SCAN took the lowest of 2 such stacks, tried 28 local disturbances on it (none of the last round lowered it by over 0.06 eV), and relaxed its atoms and period. It is one model, and a real interface has many structures. A barrier comes from a straight line through the oxide's inner potentials, extended towards the metal, though in a glass they can bend. ", "method": "Plane-wave PAW DFT, with waves that fade out about a cutoff of 510 eV and end at 561, a shifted 2×2×1 k-mesh and 0.2 eV of Gaussian smearing, extrapolated to none. The meta-GGA r²SCAN relaxed all the atoms. The screened hybrid HSE06, the meta-GGA LAK and the GGA PBEsol are single points on its structures. Each functional's last run had a search for lower electronic states, and a free spin unless a note says otherwise. A hybrid gives the oxide the widest gap of these, and is the least suited to the metal. The learned potential PET-MAD tried it in 14 voids of this region, and relaxed 23 more starts around the best. r²SCAN relaxed 5 of the resulting forms. Before r²SCAN's lowest form was chosen, another learned potential relaxed 64 distortions of the best so far, and r²SCAN relaxed 3 of the new forms that it gave. The lattice is the clean stack's. Every formation energy includes r²SCAN's step to a 4×4×1 mesh, which is −0.00 eV. The oxide's band edges are its bulk's in the same functional, lined up by the potential at its inner atoms. A glass's lie in the tails of its bands. The cell is neutral, so any charge on the defect comes from the electrodes, whose Fermi level sets it. Every value is for this cell's 8.8 × 10¹³ defects per cm², with no correction to a lone defect. Inside the oxide that density favours smaller charges, lowers a positive defect's levels and raises a negative one's. No value has vibrations or temperature.", "known_errors": "Against 10 measured barriers for electrons, in stacks with stoichiometric interfaces, HSE06 was 1.34 eV off on average (42% of their size), mostly too low. That failed our check, as it did no better between like cases than predicting no change. Against 8 measured barriers for electrons, in stacks with oxidised interfaces, HSE06 was 0.80 eV off on average (25% of their size), mostly too low. That failed our check, as it did no better between like cases than predicting no change. A defect's shift of the barrier had the measured sign in 9 of 9 cases in HSE06, as a median over sites, though 7 of those medians were under 0.1 eV. No formation energy or size of a shift was checked. Where this model's barriers differ from a real gate's, a defect inside the oxide can take another charge there, and its energy differs by about its charge times that. In r²SCAN, doubling the cell's area (at one k-point) lowered the formation energies of charged defects inside the oxide by 0.07 to 0.21 eV in HfO₂ (four cases, averaging 3.5% of their mean size) and by 0.4 to 0.5 eV in SiO₂ (three, 23%). It moved two in amorphous Al₂O₃ by −0.1 and +0.7 eV, the second of which had rebuilt the small cell's glass, and two at an interface by up to 0.06 eV. A harder search, from other random starts, agreed within 0.02 eV in 22 of 23 sampled cases, and lowered one O vacancy in a glass by 1.4 eV (23%). Both used only PET-MAD. Further starts from another learned potential lowered 5 of 50 cases by over 0.1 eV, by a median of 0.4 eV (19%) and up to 4.8, and the method says whether this case had those. No search annealed, so a lower form can still be missed, above all in a glass.", "conventions": "A formation energy exchanges atoms with O₂ molecules. Edges and peaks count from the Fermi level, and the near atoms' places from the defect, with z rising through the oxide from interface 1 to 2. The barrier runs from the Fermi level to the oxide's conduction edge. The bands' shift fades towards a far electrode because the two are shorted. The barrier's shift follows that of the bands back to the nearer interface, and a positive one raises the electrode's effective work function.", "formation_energy_eV": {"HSE06": 0.86, "LAK": 0.7, "r²SCAN": 0.41, "PBEsol": 0.21}, "electron_barrier_of_the_clean_interface_eV": {"HSE06": 2.82, "LAK": 2.27, "r²SCAN": 2.51, "PBEsol": 2.14}, "shift_of_that_barrier_eV": {"HSE06": 0.05, "LAK": 0.04, "r²SCAN": 0.04, "PBEsol": 0.04}, "agreement_of_the_functionals": {"formation_energy": "the same sign in all, with a spread of 0.65 eV, or 119% of its mean size", "shift_of_the_barrier": "the same sign in all, with a spread of 0.01 eV"}, "relaxed_structure": {"r²SCAN": {"bonds_angstrom": {"O211": {"W44": 1.96, "W60": 1.96, "W40": 2.02, "W45": 2.05, "W59": 2.6, "W50": 2.68}}, "broken_bonds_angstrom": {"W44–W60": 3.77}, "largest_move_of_a_host_atom_angstrom": {"within 5 Å": 0.34, "beyond": 0.14}, "near_atoms_angstrom": {"O211": [0.0, 0.0, 0.0], "W44": [1.03, -1.31, -1.02], "W60": [-0.67, 0.61, 1.73], "W40": [0.69, 1.65, -0.94], "W45": [-1.79, -0.47, -0.88], "W59": [2.15, -0.11, 1.45], "W50": [-0.31, -2.23, 1.45], "W41": [-2.04, 2.3, -0.87], "W28": [-0.54, 0.59, -3.16], "W55": [1.86, 2.6, 1.39], "W47": [3.32, 0.88, -0.86], "W63": [-2.95, -1.51, 1.43], "W34": [-1.51, -3.19, -0.86], "W56": [-0.79, 3.3, 1.35], "W61": [-3.22, 1.24, 1.42], "W18": [-0.29, -2.18, -3.1], "W27": [2.12, -0.14, -3.19]}}}, "other_minima_without_the_electronic_search": {"r²SCAN": [{"eV_higher": 0.05, "bonded_to": "six W"}, {"eV_higher": 0.1, "bonded_to": "six W"}]}, "electrons": {"HSE06": {"oxide_edges_nearest_the_defect_in_the_clean_stack_eV": {"valence": -4.65, "conduction": 2.82}, "bader_charges": {"O211": -1.35, "W44": 0.24, "W60": 0.35, "W40": 0.3, "W45": 0.28, "W59": 0.14, "W50": 0.05}, "their_changes_from_the_clean_stack": {"W44": 0.23, "W60": 0.3, "W40": 0.31, "W45": 0.27, "W59": 0.05, "W50": 0.04}, "spin_on_the_near_atoms_muB": 0.0, "shift_of_the_oxide's_bands_eV_by_distance_from_that_interface": {"4 Å": 0.04, "7 Å": 0.02, "10 Å": 0.02, "13 Å": 0.01, "15 Å": 0.0}}, "LAK": {"oxide_edges_nearest_the_defect_in_the_clean_stack_eV": {"valence": -3.95, "conduction": 2.27}, "bader_charges": {"O211": -1.35, "W44": 0.23, "W60": 0.36, "W40": 0.3, "W45": 0.27, "W59": 0.14, "W50": 0.04}, "their_changes_from_the_clean_stack": {"W44": 0.23, "W60": 0.3, "W40": 0.3, "W45": 0.26, "W59": 0.03, "W50": 0.03}, "spin_on_the_near_atoms_muB": 0.0, "shift_of_the_oxide's_bands_eV_by_distance_from_that_interface": {"4 Å": 0.03, "7 Å": 0.02, "10 Å": 0.02, "13 Å": 0.01, "15 Å": 0.0}}, "r²SCAN": {"oxide_edges_nearest_the_defect_in_the_clean_stack_eV": {"valence": -3.85, "conduction": 2.51}, "bader_charges": {"O211": -1.31, "W44": 0.23, "W60": 0.34, "W40": 0.29, "W45": 0.27, "W59": 0.13, "W50": 0.04}, "their_changes_from_the_clean_stack": {"W44": 0.23, "W60": 0.29, "W40": 0.29, "W45": 0.26, "W59": 0.04, "W50": 0.03}, "spin_on_the_near_atoms_muB": 0.0, "shift_of_the_oxide's_bands_eV_by_distance_from_that_interface": {"4 Å": 0.03, "7 Å": 0.02, "10 Å": 0.02, "13 Å": 0.01, "15 Å": 0.0}}, "PBEsol": {"oxide_edges_nearest_the_defect_in_the_clean_stack_eV": {"valence": -3.49, "conduction": 2.14}, "bader_charges": {"O211": -1.28, "W44": 0.24, "W60": 0.31, "W40": 0.29, "W45": 0.27, "W59": 0.12, "W50": 0.05}, "their_changes_from_the_clean_stack": {"W44": 0.23, "W60": 0.28, "W40": 0.29, "W45": 0.25, "W59": 0.05, "W50": 0.04}, "spin_on_the_near_atoms_muB": 0.0, "shift_of_the_oxide's_bands_eV_by_distance_from_that_interface": {"4 Å": 0.03, "7 Å": 0.02, "10 Å": 0.02, "13 Å": 0.01, "15 Å": 0.0}}}, "run_times": ["survey of an interstitial's places with the learned potential PET-MAD (211 atoms): 129 s on 16 vCPUs (Intel Xeon).", "search of the defect's forms with the learned potential PET-MAD (211 atoms): 185 s on 16 vCPUs (Intel Xeon).", "relaxation with r²SCAN, 9 runs (210 to 211 atoms): 64 to 659 s each on 16 vCPUs (AMD EPYC, Intel Xeon).", "single point with r²SCAN, 4 runs (210 to 211 atoms): 150 to 411 s each on 32 vCPUs (AMD EPYC).", "relaxations with a learned potential, and not DFT (211 atoms): 10 s on one shared H100.", "single point with HSE06, 2 runs (210 to 211 atoms): 126 to 147 s each on one H200.", "single point with LAK, 2 runs (210 to 211 atoms): 445 to 544 s each on 32 vCPUs (AMD EPYC).", "single point with PBEsol, 2 runs (210 to 211 atoms): 182 to 257 s each on 32 vCPUs (AMD EPYC)."]}